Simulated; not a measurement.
{"material": "Im-3m Ir₃Ge₇(110) on P-62m Pd₂Si(11-21)", "family": "joints between two conductors", "design": {"substrate": "Pd2Si", "film": "Ir3Ge7", "fit": 1}, "method": "One abrupt interface between two stoichiometric slabs in vacuum, at 0 K, with the film strained to the substrate. Each crystal was relaxed beforehand in r²SCAN+rVV10 in VASP. The learned potential PET-MAD ranked its faces and endings, and with D3 chose the arrangement, and but for a ferromagnet set the film's thinning and inner displacements and each slab's far face, which DFT holds as they are. r²SCAN+rVV10 in our DFT code (PAW, 480 eV, dipole correction) relaxed up to 6 Å on each side of the interface, and the same atoms of each slab alone, for up to three pairs of endings. The values are those of the pair with the highest work of separation less what its two cuts cost in the potential.", "check_against_measurements": {"summary": "The works were compared with published values for 30 pairs. The 6 pairs of solid elements, whose values rest on estimated surface energies, were 0.27 J/m² off (root mean square), but the 24 of a metal on a carbide, nitride or boride, mostly measured as liquid drops and then raised by 28% (the median by which the solid metals' calculated surface energies exceed their liquids' measured surface tensions), were 1.3 J/m² too high on average, and their differences hardly beat predicting none (1.15 against 1.26 J/m²). The work functions of 41 faces, nearly all of elements, were 0.31 eV off, and 0.11 eV too low on average. Works between other compounds, and the distance, are unchecked. About a fifth of the library was added after this comparison: most of its magnets, ordered alloys and semimetals, every crystal of over 24 atoms, and those with Pr, Nd or a noble gas.", "properties": {"work of separation": {"bar": "missed, with an error in a change of 1.18 J/m², against a bar of 0.45 and 1.44 for predicting no change", "least_change_taken_as_resolved": "1.45 J/m²"}, "contact potential": {"bar": "missed, with an error in a change of 0.41 eV, against a bar of 0.30 and 0.82 for predicting no change", "least_change_taken_as_resolved": "0.45 eV"}}}, "known_limit": "Where a line on other endings gives only their values, their warnings weren't printed. Such an ending may have a field, charge in its bands, next to no gap or rearranged atoms, as about half of those in a test of junctions did.", "warnings": ["Nothing tests whether the two crystals would react, or whether this interface could be grown. Other faces, endings or oxygen contents can give very different values."], "substrate": {"formula": "Pd2Si", "space_group": "P-62m", "lattice_lengths_A": [6.466, 6.466, 3.492], "face": "(11-21)", "cells_in_the_ending": 1, "outer_planes_before_relaxing": "Pd₂Si₂, Pd₃ at 0.6 Å, PdSi at 1.2 Å, Pd₂Si₂ at 2.5 Å", "bare_work_function_eV": 5.08}, "film": {"formula": "Ir3Ge7", "space_group": "Im-3m", "lattice_lengths_A": [8.674, 8.674, 8.674], "face": "(110)", "cells_in_the_ending": 1, "outer_planes_before_relaxing": "Ir₂Ge₂, Ge₂ at 1.0 Å, Ir₂Ge₂ at 2.0 Å, Ge₂ at 2.5 Å", "bare_work_function_eV": 4.8}, "fit": "2 cells of Ir₃Ge₇(110) on 2 of Pd₂Si(11-21), with [1-11] along [1-213], in 106.6 Å² and 170 atoms; the film is strained by +2.4% and −2.2% in the plane and +0.2% along its normal", "values": {"work_of_separation_J_per_m2": 2.39, "shortest_distance_across_A": 2.35, "contact_potential_eV": -0.29}, "standard_errors": {}, "definitions": {"work_of_separation_J_per_m2": "The energy to part the interface into two relaxed slabs, with the film still strained.", "shortest_distance_across_A": "The shortest distance between an atom of the substrate and one of the film.", "contact_potential_eV": "The film's work function less the substrate's, on the bare faces that join."}, "search": ["the learned potential PET-MAD, with D3's dispersion, relaxed 30 placings of 3 pairs of endings, and has a work of separation of 2.56 J/m² for this one", "Pd₂Si ends, before relaxing and in one cell of its face, in Pd₂Si₂, Pd₃ at 0.6 Å, PdSi at 1.2 Å, Pd₂Si₂ at 2.5 Å", "Ir₃Ge₇ ends, before relaxing and in one cell of its face, in Ir₂Ge₂, Ge₂ at 1.0 Å, Ir₂Ge₂ at 2.0 Å, Ge₂ at 2.5 Å"], "other_endings": ["in the same DFT with Ir₃Ge₇ ending in Ge, Ir₂Ge₂ at 1.0 Å, Ge₂ at 1.5 Å, which ranks 0.14 J/m² behind: contact potential −0.51 eV and work of separation 2.22 J/m²", "in the same DFT with Ir₃Ge₇ ending in Ge₂, Ir₂Ge₄ at 1.5 Å, which ranks 0.74 J/m² behind: contact potential −0.56 eV and work of separation 1.65 J/m²"], "bonding": "shortest distance across 2.35 Å (Ir–Si, the film's atom first); contacts within 1.17 times their covalent radii and 0.7 Å of both atoms' shortest: Ir–Si 2.8 per nm² at 2.35–2.39 Å, Ge–Si 1.9 per nm² at 2.41–2.49 Å, Ge–Pd 7.5 per nm² at 2.46–2.99 Å, Ir–Pd 8.4 per nm² at 2.72–3.02 Å", "structure": {"cell_A": [[7.348, 0.0, 0.0], [2.371, 14.504, 0.0], [0.0, 0.0, 38.4]], "symbols": "Si Pd Pd Pd Pd Pd Pd Si Si Si Pd Pd Pd Pd Pd Pd Si Si Si Pd Pd Pd Pd Pd Pd Si Si Si Pd Pd Pd Pd Pd Pd Si Si Si Pd Pd Pd Pd Pd Pd Si Si Si Pd Pd Pd Pd Pd Pd Si Si Si Pd Pd Pd Pd Pd Pd Si Si Si Pd Pd Pd Pd Pd Pd Si Si Si Pd Pd Pd Pd Pd Pd Si Si Si Pd Pd Pd Pd Pd Pd Si Si Ge Ge Ir Ir Ge Ge Ge Ge Ge Ge Ge Ge Ir Ir Ge Ge Ir Ir Ge Ge Ge Ge Ir Ir Ge Ge Ge Ge Ge Ge Ge Ge Ir Ir Ge Ge Ir Ir Ge Ge Ge Ge Ir Ir Ge Ge Ge Ge Ge Ge Ge Ge Ir Ir Ge Ge Ir Ir Ge Ge Ge Ge Ir Ir Ge Ge Ge Ge Ge Ge Ge Ge Ir Ir Ge Ge Ir Ir Ge Ge", "substrate_atoms": 90, "positions_from_the_learned_potential_A": [[1.78, 6.55, 7.28], [3.29, 4.77, 7.26], [5.07, 2.7, 7.76], [0.49, 1.67, 7.7], [6.81, 7.05, 7.7], [8.03, 4.5, 8.26], [2.8, 0.05, 8.26], [5.47, 5.14, 8.2], [2.59, 2.69, 8.19], [6.16, 1.41, 9.45], [1.56, 6.81, 9.68], [3.36, 4.68, 10.04], [6.07, 3.8, 10.12], [3.81, 1.87, 10.12], [6.18, 6.57, 10.44], [1.06, 2.21, 10.44], [3.67, 7.22, 10.74], [0.82, 4.8, 10.74], [4.5, 3.35, 11.9], [6.1, 1.47, 11.93], [1.73, 6.62, 12.4], [4.43, 5.73, 12.45], [2.17, 3.81, 12.45], [3.39, 1.25, 12.88], [6.75, 4.1, 12.8], [0.86, 1.87, 13.02], [6.53, 6.72, 13.0], [2.87, 5.32, 14.3], [4.45, 3.46, 14.33], [6.11, 1.25, 14.75], [1.5, 0.47, 14.87], [7.86, 5.77, 14.73], [1.77, 3.24, 15.1], [5.05, 6.12, 15.25], [6.65, 3.7, 15.25], [3.7, 1.48, 15.55], [2.37, 14.37, 16.77], [2.58, 5.31, 16.84], [4.76, 3.36, 17.1], [7.48, 2.25, 17.04], [5.16, 0.56, 17.38], [7.09, 5.14, 17.22], [2.3, 0.45, 17.59], [4.69, 5.81, 17.79], [2.45, 2.94, 17.48], [2.97, 13.81, 7.28], [4.48, 12.02, 7.26], [6.25, 9.95, 7.76], [1.68, 8.92, 7.7], [7.99, 14.3, 7.7], [9.22, 11.75, 8.26], [3.99, 7.3, 8.26], [6.65, 12.39, 8.2], [3.78, 9.94, 8.19], [7.34, 8.66, 9.45], [2.75, 14.07, 9.68], [4.55, 11.94, 10.04], [7.26, 11.05, 10.12], [5.0, 9.12, 10.12], [7.37, 13.82, 10.44], [2.24, 9.47, 10.44], [4.85, 14.48, 10.74], [2.0, 12.05, 10.74], [5.69, 10.6, 11.9], [7.28, 8.72, 11.93], [2.91, 13.87, 12.4], [5.61, 12.98, 12.45], [3.35, 11.06, 12.45], [4.59, 8.51, 12.88], [7.91, 11.33, 12.88], [2.04, 9.1, 12.99], [7.74, 13.96, 13.01], [3.99, 12.61, 14.24], [5.53, 10.76, 14.38], [7.29, 8.56, 14.78], [2.68, 7.66, 14.81], [9.01, 13.01, 14.84], [2.71, 10.43, 15.09], [6.26, 13.5, 15.13], [7.66, 11.09, 15.5], [4.84, 8.65, 15.45], [8.37, 7.22, 16.69], [3.98, 12.5, 16.64], [5.76, 10.46, 17.08], [8.32, 9.54, 17.31], [6.09, 7.73, 17.38], [8.57, 12.36, 17.58], [3.31, 7.98, 17.46], [6.24, 13.06, 17.52], [3.12, 10.45, 17.48], [3.66, 6.19, 31.13], [8.6, 7.7, 31.14], [3.25, 8.15, 29.45], [1.65, 5.76, 29.45], [5.76, 8.29, 29.72], [6.49, 5.64, 29.73], [5.01, 3.28, 29.69], [2.37, 3.38, 29.69], [8.52, 7.87, 28.12], [3.73, 6.04, 28.12], [4.06, 9.4, 27.51], [0.84, 4.51, 27.51], [5.71, 4.55, 27.45], [6.54, 9.37, 27.44], [3.69, 3.33, 26.61], [6.12, 6.96, 26.63], [4.12, 5.74, 25.52], [8.13, 8.18, 25.53], [3.28, 8.17, 25.49], [1.62, 5.75, 25.49], [6.12, 9.68, 24.97], [6.13, 4.23, 24.98], [0.8, 4.49, 23.46], [4.1, 9.43, 23.46], [3.3, 4.51, 23.46], [1.6, 9.41, 23.45], [7.38, 6.92, 23.46], [4.9, 6.96, 23.46], [6.17, 4.21, 21.93], [6.12, 9.68, 21.97], [1.67, 5.83, 21.32], [3.23, 8.06, 21.44], [8.1, 8.18, 21.48], [4.16, 5.69, 21.48], [6.14, 6.94, 20.2], [3.68, 3.31, 20.32], [6.52, 9.39, 19.57], [5.7, 4.5, 19.52], [0.85, 4.55, 19.33], [4.1, 9.23, 19.45], [8.52, 13.45, 31.13], [3.74, 0.45, 31.14], [5.74, 0.9, 29.45], [6.51, 13.01, 29.45], [0.9, 1.04, 29.72], [4.0, 12.89, 29.73], [2.52, 10.53, 29.69], [7.23, 10.63, 29.69], [3.66, 0.62, 28.12], [8.59, 13.29, 28.12], [6.55, 2.15, 27.51], [5.7, 11.76, 27.51], [3.22, 11.8, 27.45], [1.68, 2.12, 27.44], [8.55, 10.59, 26.61], [3.63, 14.21, 26.63], [8.98, 12.99, 25.52], [3.27, 0.92, 25.53], [5.77, 0.91, 25.49], [6.48, 13.0, 25.49], [1.26, 2.43, 24.97], [3.64, 11.48, 24.98], [5.67, 11.75, 23.46], [6.58, 2.16, 23.47], [8.17, 11.79, 23.42], [4.08, 2.13, 23.45], [4.87, 14.19, 23.44], [2.39, 14.22, 23.42], [3.68, 11.48, 21.91], [1.19, 2.43, 21.95], [6.54, 13.11, 21.37], [5.73, 0.82, 21.31], [3.2, 0.98, 21.44], [9.05, 12.96, 21.41], [3.69, 14.22, 20.06], [8.57, 10.61, 20.14], [1.57, 2.2, 19.54], [3.32, 11.73, 19.48], [5.79, 11.72, 19.46], [6.36, 2.1, 19.24]], "relaxed_positions_A": [[1.78, 6.55, 7.28], [3.29, 4.77, 7.26], [5.07, 2.7, 7.76], [0.49, 1.67, 7.7], [6.81, 7.05, 7.7], [8.03, 4.5, 8.26], [2.8, 0.05, 8.26], [5.47, 5.14, 8.2], [2.59, 2.69, 8.19], [6.16, 1.41, 9.45], [1.56, 6.81, 9.68], [3.36, 4.68, 10.04], [6.07, 3.8, 10.12], [3.81, 1.87, 10.12], [6.18, 6.57, 10.44], [1.06, 2.21, 10.44], [3.67, 7.22, 10.74], [0.82, 4.8, 10.74], [4.5, 3.35, 11.9], [6.1, 1.47, 11.93], [1.73, 6.62, 12.4], [4.43, 5.73, 12.45], [2.17, 3.81, 12.45], [3.39, 1.27, 12.91], [6.74, 4.08, 12.82], [0.85, 1.87, 13.01], [6.53, 6.73, 13.01], [2.86, 5.35, 14.27], [4.43, 3.49, 14.35], [6.08, 1.25, 14.76], [1.48, 0.48, 14.87], [7.85, 5.78, 14.75], [1.73, 3.25, 15.1], [5.06, 6.19, 15.22], [6.62, 3.73, 15.29], [3.68, 1.5, 15.56], [2.34, 14.36, 16.77], [2.68, 5.31, 16.77], [4.75, 3.32, 17.15], [7.45, 2.25, 17.05], [5.14, 0.55, 17.38], [7.16, 5.13, 17.27], [2.29, 0.49, 17.57], [4.77, 5.8, 17.77], [2.39, 3.0, 17.48], [2.97, 13.81, 7.28], [4.48, 12.02, 7.26], [6.25, 9.95, 7.76], [1.68, 8.92, 7.7], [7.99, 14.3, 7.7], [9.22, 11.75, 8.26], [3.99, 7.3, 8.26], [6.65, 12.39, 8.2], [3.78, 9.94, 8.19], [7.34, 8.66, 9.45], [2.75, 14.07, 9.68], [4.55, 11.94, 10.04], [7.26, 11.05, 10.12], [5.0, 9.12, 10.12], [7.37, 13.82, 10.44], [2.24, 9.47, 10.44], [4.85, 14.48, 10.74], [2.0, 12.05, 10.74], [5.69, 10.6, 11.9], [7.28, 8.72, 11.93], [2.91, 13.87, 12.4], [5.61, 12.98, 12.45], [3.35, 11.06, 12.45], [4.6, 8.52, 12.91], [7.91, 11.33, 12.87], [2.02, 9.12, 13.0], [7.73, 13.97, 13.02], [3.98, 12.61, 14.25], [5.56, 10.77, 14.37], [7.29, 8.55, 14.81], [2.68, 7.69, 14.81], [8.99, 13.0, 14.84], [2.75, 10.45, 15.12], [6.23, 13.54, 15.14], [7.69, 11.04, 15.48], [4.84, 8.7, 15.48], [8.42, 7.2, 16.72], [3.98, 12.52, 16.67], [5.84, 10.49, 17.07], [8.38, 9.52, 17.32], [6.13, 7.73, 17.36], [8.55, 12.34, 17.55], [3.37, 7.95, 17.46], [6.22, 13.08, 17.53], [3.18, 10.45, 17.51], [3.64, 6.2, 31.16], [8.59, 7.71, 31.17], [3.24, 8.16, 29.48], [1.64, 5.77, 29.48], [5.74, 8.3, 29.75], [6.47, 5.65, 29.75], [5.0, 3.29, 29.72], [2.36, 3.39, 29.71], [8.5, 7.88, 28.15], [3.71, 6.05, 28.15], [4.04, 9.41, 27.54], [0.83, 4.52, 27.54], [5.69, 4.56, 27.48], [6.52, 9.38, 27.47], [3.68, 3.34, 26.64], [6.11, 6.97, 26.65], [4.11, 5.75, 25.55], [8.11, 8.19, 25.56], [3.27, 8.17, 25.52], [1.6, 5.76, 25.52], [6.1, 9.69, 25.0], [6.12, 4.24, 25.01], [0.78, 4.51, 23.46], [4.09, 9.43, 23.47], [3.29, 4.53, 23.5], [1.58, 9.41, 23.49], [7.37, 6.94, 23.49], [4.88, 6.99, 23.5], [6.14, 4.19, 21.98], [6.11, 9.72, 21.99], [1.65, 5.85, 21.43], [3.22, 8.07, 21.5], [8.07, 8.22, 21.48], [4.16, 5.7, 21.51], [6.12, 6.97, 20.25], [3.65, 3.35, 20.41], [6.5, 9.4, 19.57], [5.69, 4.53, 19.55], [0.82, 4.55, 19.44], [4.08, 9.23, 19.48], [8.5, 13.46, 31.16], [3.73, 0.46, 31.17], [5.72, 0.91, 29.48], [6.49, 13.02, 29.48], [0.88, 1.05, 29.75], [3.99, 12.9, 29.75], [2.51, 10.54, 29.72], [7.21, 10.64, 29.71], [3.64, 0.63, 28.15], [8.57, 13.3, 28.15], [6.53, 2.16, 27.54], [5.68, 11.77, 27.54], [3.2, 11.81, 27.48], [1.66, 2.12, 27.47], [8.54, 10.6, 26.64], [3.62, 14.22, 26.65], [8.97, 13.0, 25.55], [3.25, 0.93, 25.56], [5.76, 0.92, 25.52], [6.46, 13.01, 25.52], [1.24, 2.44, 25.0], [3.63, 11.49, 25.01], [5.65, 11.77, 23.46], [6.56, 2.16, 23.47], [8.16, 11.81, 23.45], [4.07, 2.14, 23.49], [4.87, 14.2, 23.47], [2.37, 14.23, 23.45], [3.66, 11.46, 21.96], [1.19, 2.48, 21.98], [6.52, 13.13, 21.45], [5.73, 0.83, 21.38], [3.19, 1.0, 21.46], [9.05, 12.95, 21.41], [3.68, 14.25, 20.08], [8.57, 10.57, 20.22], [1.57, 2.22, 19.54], [3.32, 11.75, 19.51], [5.77, 11.73, 19.48], [6.34, 2.13, 19.26]], "largest_force_eV_per_A": 0.019}, "run_times": ["structure search with the learned potential PET-MAD and D3 (170 atoms): 282 s on 16 vCPUs (Intel Xeon).", "r²SCAN+rVV10 relaxation of a slab in our DFT code, 7 runs (80 to 170 atoms): 83 to 643 s each on 16 vCPUs (AMD EPYC).", "r²SCAN+rVV10 single point of a slab in our DFT code, 3 runs (170 atoms): 189 to 322 s each on 60 vCPUs (AMD EPYC).", "r²SCAN+rVV10 single point of a slab in our DFT code, 4 runs (80 to 90 atoms): 60 to 263 s each on 16 vCPUs (AMD EPYC, Intel Xeon)."]}